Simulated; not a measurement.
{"formula": "Hg3ZrO2F6", "space_group": "P-3m1", "property": "refractive index and optical absorption", "method": {"name": "r²SCAN+rVV10 by independent particles, moved to HSE06's gap, without excitons, local fields, phonons or spin–orbit coupling", "program": "dft", "known_error": "In our tests on 54 crystals with direct gaps over 1.2 eV, it missed the refractive index measured below the gap by 3% on average, while Abbe numbers were about a quarter too high, and absorption near the edge was often only half the measured."}, "notes": ["Local fields would lower the index and the absorption most for light polarised perpendicular to its layers. In our tests on four layered semiconductors, that index less the one within the layers was 0.2 to 0.6 too high, so a large birefringence may be half the real one, and a small one many times too small or of the wrong sign. If p, d or f levels of Hg form a band edge, spin–orbit coupling mixes them, which can brighten a weak or forbidden transition, though not one that parity forbids, and can shrink the spread between polarisations.", "The onsets share the error of HSE06's gap. In our tests on 150 semiconductors to which it gave 1 to 4 eV, HSE06 missed the measured gap by 0.3 eV on average, and was up to about 1 eV too narrow in ionic ones.", "The remaining notes are on the crystal's structure and ground state.", "The gap of a halide in r²SCAN+rVV10 is typically 25 to 35% too narrow, by our tests."], "caution": "Some of these results are doubtful; see the notes after them.", "values": {"refractive_index_at_long_wavelengths": 1.71, "electronic_permittivity": 2.91, "refractive_index_at_589_nm": 1.73, "refractive_index_at_589_nm_by_polarisation": {"across c": 1.79, "along c": 1.63}, "birefringence_at_long_wavelengths": 0.141, "birefringence_at_589_nm": 0.157, "abbe_number": 34, "onset_of_direct_absorption_at_1_per_μm_eV": 3.99, "onset_above_band_gap_eV": 0.27, "onset_of_direct_absorption_at_10_per_μm_eV": 5.85, "direct_absorption_at_589_nm_per_μm": 0, "efficiency_of_an_ideal_solar_cell_0.5_μm_thick_by_direct_absorption_percent": 0.1}, "structure": {"cell": {"a": 6.84, "c": 5.285}, "sites": [["Hg", "3e", 0.5, 0, 0], ["Zr", "1b", 0, 0, 0.5], ["O", "2d", "1/3", "2/3", 0.1095], ["F", "6i", 0.139, 0.861, 0.7193]], "relaxed_in": "r²SCAN+rVV10", "starting_structure": "a guess, made by putting other elements into another crystal's structure, and relaxing or resizing it with learned potentials"}, "ground_state": {"method": "r²SCAN+rVV10", "program": "dft", "energy_above_hull_meV_per_atom": 1, "magnetic_order": "none"}, "notes_on_the_results": {"notes": ["Every transition is moved up by 1.21 eV, which makes the least direct gap 3.80 eV, as in HSE06. The band gap in HSE06 is 3.71 eV, and without phonons nothing is absorbed between the two.", "The transition across r²SCAN+rVV10's least direct gap, at Γ, is forbidden or nearly so: its Kane energy 2|p|²/m is under 0.01 eV. The first transition at that point whose mean Kane energy is 1 eV or more lies 2.22 eV higher.", "Some polarisation reaches 1 per μm at 3.95 eV, and at 5.16 eV all of them do, a spread of 1.22 eV. By axis, it is first reached at 3.95 eV across c and 5.16 eV along c.", "Up to 11 eV, the mean ε₂, smoothed by 0.1 eV, has peaks of 2.7 at 6.0 eV, 3.9 at 6.7 eV, 1.4 at 7.6 eV and 6.2 at 9.6 eV.", "Spin–orbit coupling, which is left out, narrows the least direct gap by 0.07 eV, and may move the onsets by as much.", "The remaining notes are on the crystal's structure and ground state.", "The crystal's relaxation began in space group C2/m with 12 atoms in the primitive cell, and ended within 0.03 Å of the higher symmetry of space group P-3m1."]}, "run_times": {"this_property": ["HSE06 single point with band energies (12 atoms, 48 k-points, bands at 3 k-points): 16 s on 16 vCPUs (AMD EPYC).", "r²SCAN+rVV10 single point with independent-particle optics (12 atoms, 80 k-points, 40-point k-mesh for the optics, 111 bands, k·p interpolation between the k-points): 46 s on 4 vCPUs (AMD EPYC).", "r²SCAN+rVV10 single point with independent-particle optics (12 atoms, 80 k-points, 1 k-point for the optics, 27 empty bands): 19 s on 4 vCPUs (AMD EPYC).", "Together these used 8.6 vCPU-minutes."]}}